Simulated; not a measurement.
{"formula": "CaZnO2", "space_group": "Pna2_1", "property": "band gap under pressure", "method": {"name": "r²SCAN, from cells of slightly less and more volume with the shape and atoms relaxed, at 0 K", "program": "dft", "known_error": "In our tests of r²SCAN on nine mostly stiff crystals without moments, the gap's dE/d ln V was on average 1.0 eV from the measured one and its dE/dP 7 meV per GPa, though a soft crystal's error per GPa can be many times that."}, "notes": ["The remaining notes are on the crystal's structure and ground state.", "The gap in r²SCAN is typically 20 to 30% too narrow, by our tests."], "caution": "Some of these results are doubtful; see the notes after them.", "values": {"gap_slope_with_pressure_meV_per_GPa": null, "gap_slope_with_log_volume_eV": null, "least_direct_gap_slope_with_log_volume_eV": null, "hydrostatic_bulk_modulus_GPa": 73.2}, "structure": {"cell": {"a": 6.136, "b": 7.158, "c": 5.151}, "sites": [["Ca", "4a", 0.1047, 0.1218, 0], ["Zn", "4a", 0.0729, 0.6293, 0.019], ["O", "4a", 0.047, 0.6073, 0.4016], ["O", "4a", 0.1031, 0.1405, 0.4508]], "relaxed_in": "r²SCAN", "starting_structure": "a calculated one from the Alexandria database"}, "ground_state": {"method": "r²SCAN", "program": "dft", "energy_above_hull_meV_per_atom": 91, "band_gap_eV": 2.72, "magnetic_order": "none"}, "notes_on_the_results": {"notes": ["With 2% less and more volume (steps of 0.02 in ln V), and the shape and atoms relaxed, the pressure changes by +1.39 and −1.54 GPa, which is a bulk modulus of 73.2 GPa. Each 1% of volume changes a by 0.11%, b by −0.46% and c by 1.35%.", "The r²SCAN gap changes by +36 meV when squeezed and by −10 meV when stretched. Those make no single slope. The squeezed side alone gives a dE/d ln V of −1.80 eV and the stretched side −0.51, and neither counts as a result.", "The least direct gap changes by +36 meV when squeezed and by −10 meV when stretched. Those make no single slope. The squeezed side alone gives a dE/d ln V of −1.80 eV and the stretched side −0.51, and neither counts as a result.", "Its elastic constants give a hydrostatic bulk modulus of 66.5 GPa instead, so the modulus and any slopes are rough.", "The remaining notes are on the crystal's structure and ground state.", "Another structure of this formula, one built by analogy with a form of SrZnO₂, in space group Pnma, lies 57 meV per atom below the crystal."]}, "run_times": {"this_property": ["r²SCAN relaxation in a fixed cell, 8 runs (16 atoms, 180 k-points): from 11 s (1 step) to 26 s (4 steps) on 16 vCPUs (AMD EPYC), summing to 2.8 min.", "r²SCAN single point with band energies, 3 runs (16 atoms, 48 k-points): from 29 s (bands at 38 k-points) to 33 s (bands at 47 k-points) on 4 vCPUs (AMD EPYC), summing to 92 s.", "Together these used 50 vCPU-minutes."]}}